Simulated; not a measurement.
{"material": "amorphous Ge₃₀Te₃₈Se₃₂", "family": "selector and phase-change alloys", "design": {"base": "Se", "second": "Te", "second_percent": 38, "third": "Ge", "third_percent": 30, "fourth": null, "fourth_percent": 0}, "nominal_atomic_percent": {"Ge": 30.0, "Se": 32.0, "Te": 38.0}, "method": "One cell of this glass, which learned potentials quenched from the melt and DFT then relaxed. One cell's values scatter about the glass's. The melts were cooled under a load, which was chosen to bring six trial glasses near their measured densities. So fast a quench leaves more disorder than a real glass has, and the composition may really crystallise or unmix. VASP then calculated the cells in r²SCAN+rVV10 at one k-point, without spin. A learned potential proposes how the ions follow a strain or a field, and directions in which it slides are pinned. That can leave one cell's modulus a fifth too high. The moduli are Voigt's averages, an upper bound. Neighbours are counted within 0.4 Å of the sum of their covalent radii but not across four-membered rings, and their means are over the atoms. The mean bond length averages each kind of bond's median. The formation energy is from the elements' crystals and molecules, with no correction. The electrons' responses are plain r²SCAN's. The spectrum is of independent electrons on a finer mesh, with the empty bands raised by HSE06's shift. Tauc's line is fitted where α is 100,000 to 400,000 per cm. The index is at 1550 nm, from that spectrum alone. The index leaves out the defects' absorption, below the Tauc gap or under 0.25 eV in r²SCAN. A nearly gapless cell's index can be a fifth from the others'.", "check_against_measurements": {"summary": "Against measurements on chalcogenide films and glasses, this method's mean error, and its root-mean-square error in a change, were: density 3% low and 4% (32 cases, and 1 with no value); Young's modulus 14% low and 20% (32 cases); index 7% high and 11% (18 cases); dielectric constant κ 4% high and 24% (8 cases, and 2 with no value); Tauc gap 22% low and 29% (27 cases). Over amorphous materials of all sorts, they were 1% high and 2% for 50 bond lengths, and 1% high and 13% for 53 coordination numbers. Between like materials the Tauc gap did no better than predicting no change. There were too few cases to judge dielectric constant κ. No formation energy or thermal conductivity was compared.", "properties": {"density": {"bar": "met", "least_change_taken_as_resolved": "10%"}, "Young's modulus": {"bar": "missed, with an error in a change of 20%, against a bar of 13% and 44% for predicting no change", "least_change_taken_as_resolved": "22%"}, "refractive index": {"bar": "missed, with an error in a change of 11%, against a bar of 3.5% and 22% for predicting no change", "least_change_taken_as_resolved": "13%"}, "mean bond length": {"bar": "missed, with an error in a change of 2.7% among films, against a bar of 2% and 22% for predicting no change", "least_change_taken_as_resolved": "4%"}, "mean coordination number": {"bar": "missed, with an error in a change of 13% (15% among films), against a bar of 10% and 69% for predicting no change", "least_change_taken_as_resolved": "17%"}}, "failed": {"Tauc gap, between like materials": "an error in a change of 29%, against a bar of 9% and 24% for predicting no change"}}, "atoms_in_the_cell": {"Ge": 30, "Se": 32, "Te": 38}, "density_g_per_cm3": 4.808, "youngs_modulus_gpa": 16.815, "mean_coordination": 2.58, "mean_bond_length_angstrom": 2.522, "formation_energy_ev_per_atom": -0.07, "static_dielectric_constant": 12.715, "refractive_index": 3.077, "tauc_gap_ev": 1.095, "bulk_modulus_gpa": 12.927, "shear_modulus_gpa": 6.552, "electronic_dielectric_constant": 8.681, "hse06_gap_between_levels_at_gamma_ev": 1.109, "failures": [], "structure_from_the_learned_potential": {"cubic_cell_side_angstrom": 14.788, "positions_angstrom": {"Ge": [[14.239, 6.377, 8.631], [0.858, 10.119, 4.097], [12.077, 2.495, 0.484], [14.615, 3.631, 1.636], [4.962, 13.611, 3.479], [7.388, 9.591, 10.258], [1.644, 12.37, 4.867], [0.854, 7.593, 11.946], [2.517, 0.064, 10.831], [9.282, 2.089, 2.338], [0.209, 13.173, 1.377], [8.431, 12.807, 8.928], [3.81, 9.412, 10.683], [13.248, 10.665, 1.38], [6.486, 1.387, 4.241], [9.06, 0.479, 0.414], [8.286, 5.735, 6.325], [3.106, 3.925, 11.246], [2.696, 5.776, 1.97], [10.244, 4.568, 9.206], [13.005, 1.839, 6.857], [8.094, 6.363, 11.715], [3.054, 7.958, 4.886], [6.581, 8.104, 5.6], [4.788, 6.905, 13.118], [5.527, 12.968, 10.686], [1.638, 2.343, 8.281], [11.655, 12.482, 7.664], [12.071, 7.164, 11.55], [9.332, 2.501, 5.997]], "Se": [[10.008, 4.599, 5.17], [2.966, 5.66, 4.365], [1.038, 8.67, 5.965], [10.381, 3.921, 1.333], [11.46, 10.137, 7.847], [12.665, 12.954, 1.753], [9.329, 8.355, 10.773], [0.698, 10.983, 0.583], [8.575, 8.018, 6.874], [10.223, 1.07, 4.315], [6.704, 14.397, 9.198], [9.113, 12.881, 0.239], [3.296, 0.649, 8.645], [6.484, 5.867, 4.807], [6.9, 9.856, 3.999], [1.442, 14.077, 3.197], [4.399, 14.36, 12.21], [9.575, 13.432, 6.963], [2.562, 5.63, 12.823], [5.646, 8.021, 10.008], [7.303, 14.004, 3.79], [4.183, 1.053, 3.895], [7.002, 2.196, 6.405], [14.088, 5.735, 11.043], [2.538, 4.461, 8.98], [7.159, 3.041, 2.675], [4.524, 8.479, 6.699], [13.668, 3.877, 14.213], [13.398, 9.569, 3.493], [7.514, 10.749, 8.195], [0.846, 14.724, 14.536], [13.368, 1.734, 2.357]], "Te": [[11.586, 6.505, 8.098], [1.949, 8.078, 9.5], [13.85, 9.615, 8.819], [12.156, 13.696, 9.927], [4.164, 12.085, 5.418], [4.888, 6.805, 1.073], [9.878, 12.553, 11.084], [3.801, 11.607, 9.283], [13.05, 13.385, 5.69], [13.961, 5.757, 2.971], [1.115, 12.647, 11.024], [4.678, 12.674, 1.028], [1.183, 2.731, 5.758], [9.406, 10.187, 3.891], [11.433, 9.701, 14.582], [11.068, 0.817, 13.603], [8.435, 7.98, 13.939], [6.991, 11.369, 12.145], [10.349, 4.681, 11.787], [0.542, 7.023, 0.96], [6.154, 3.397, 13.932], [10.312, 7.672, 3.088], [0.639, 13.308, 7.049], [14.148, 1.579, 9.269], [5.658, 3.417, 11.236], [10.557, 2.069, 8.296], [2.932, 9.36, 2.698], [13.348, 9.783, 11.485], [8.112, 6.845, 1.681], [13.825, 4.421, 6.503], [2.356, 3.225, 1.516], [6.776, 0.72, 14.07], [14.048, 13.844, 12.69], [7.151, 11.533, 1.279], [7.703, 4.789, 8.678], [3.602, 9.368, 13.237], [12.333, 7.076, 14.32], [1.508, 2.08, 12.127]]}}, "structure_relaxed_by_dft": {"cubic_cell_side_angstrom": 14.888, "positions_angstrom": {"Ge": [[14.653, 6.228, 8.766], [0.879, 10.137, 4.043], [11.992, 2.401, 0.491], [14.655, 3.442, 1.541], [4.871, 13.838, 3.58], [7.412, 9.705, 10.276], [1.586, 12.39, 4.874], [1.127, 7.446, 12.141], [2.546, 0.069, 10.886], [9.237, 2.077, 2.449], [0.2, 13.258, 1.36], [8.456, 12.897, 8.947], [3.859, 9.458, 10.825], [13.393, 10.669, 1.303], [6.508, 1.44, 4.434], [8.793, 0.486, 0.53], [8.456, 5.828, 6.352], [3.174, 3.867, 11.244], [2.765, 5.601, 2.043], [10.477, 4.705, 9.15], [13.178, 1.946, 6.746], [8.192, 6.584, 11.77], [3.131, 7.97, 4.872], [6.693, 8.192, 5.637], [4.943, 6.958, 13.318], [5.546, 13.088, 10.742], [1.591, 2.324, 8.309], [11.731, 12.722, 7.676], [12.585, 6.95, 11.899], [9.439, 2.551, 6.094]], "Se": [[10.179, 4.644, 5.239], [3.07, 5.638, 4.431], [1.091, 8.688, 5.933], [10.379, 3.88, 1.409], [11.604, 10.361, 7.646], [12.757, 12.945, 1.689], [9.376, 8.553, 10.779], [0.753, 11.078, 0.559], [8.71, 8.118, 6.907], [10.217, 1.044, 4.403], [6.728, 14.491, 9.232], [8.892, 13.007, 0.276], [3.324, 0.713, 8.698], [6.625, 5.931, 4.868], [6.967, 9.913, 3.996], [1.382, 14.147, 3.232], [4.478, 14.569, 12.223], [9.61, 13.625, 7.017], [2.729, 5.56, 12.9], [5.71, 8.067, 10.139], [7.247, 14.15, 3.821], [4.182, 1.171, 4.228], [7.121, 2.221, 6.585], [14.431, 5.536, 11.243], [2.462, 4.477, 9.027], [7.222, 3.166, 2.952], [4.588, 8.533, 6.692], [13.612, 3.721, 14.252], [13.547, 9.506, 3.387], [7.476, 10.86, 8.203], [0.827, 14.854, 14.643], [13.345, 1.581, 2.309]], "Te": [[11.942, 6.629, 8.169], [1.962, 8.158, 9.637], [13.853, 9.723, 8.771], [12.181, 13.796, 10.0], [4.134, 12.178, 5.428], [4.915, 6.729, 1.171], [9.878, 12.604, 11.124], [3.807, 11.66, 9.408], [13.13, 13.754, 5.752], [14.053, 5.567, 2.88], [1.145, 12.76, 11.182], [4.524, 13.05, 1.075], [1.118, 2.748, 5.791], [9.472, 10.251, 3.846], [11.535, 9.693, 14.635], [10.785, 0.791, 13.751], [8.359, 8.129, 14.043], [7.011, 11.461, 12.181], [10.645, 5.084, 11.777], [0.687, 6.804, 0.997], [6.564, 3.686, 13.649], [10.419, 7.739, 3.046], [0.63, 13.399, 7.06], [14.193, 1.541, 9.238], [5.736, 3.35, 11.068], [10.697, 2.126, 8.388], [2.983, 9.359, 2.68], [13.043, 9.538, 11.387], [8.203, 6.902, 1.656], [13.979, 4.64, 6.608], [2.326, 3.06, 1.529], [6.385, 1.099, 14.644], [14.142, 14.028, 12.766], [6.886, 11.704, 1.285], [7.903, 4.923, 8.74], [3.641, 9.371, 13.394], [12.362, 7.043, 14.55], [1.51, 2.086, 12.167]]}}, "run_times": ["melt and quench on a learned NEP in LAMMPS, and an anneal on PET-MAD-S 1.6, 6 runs (100 atoms): 815 to 905 s each on 4 vCPUs (AMD EPYC).", "r²SCAN+rVV10 relaxation in VASP, 6 runs (100 atoms): 777 to 1,235 s each on 16 vCPUs (AMD EPYC).", "r²SCAN response to a field in VASP, 4 runs (100 atoms): 1,631 to 3,390 s each on 16 vCPUs (AMD EPYC, Intel Xeon).", "r²SCAN+rVV10 force constants in VASP, 4 runs (100 atoms): 535 to 868 s each on 16 vCPUs (AMD EPYC, Intel Xeon).", "r²SCAN+rVV10 elastic constants in VASP, 6 runs (100 atoms): 760 to 1,572 s each on 16 vCPUs (AMD EPYC, Intel Xeon).", "HSE06 levels in VASP, 4 runs (100 atoms): 159 to 241 s each on 16 vCPUs (AMD EPYC, Intel Xeon).", "r²SCAN optical spectrum in VASP, 4 runs (100 atoms): 416 to 957 s each on 16 vCPUs (AMD EPYC)."]}